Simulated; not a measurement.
{"formula": "Mn2Fe4Ge2C", "space_group": "Fmmm", "property": "magnetic moments under pressure", "method": {"name": "r²SCAN, from cells of slightly less and more volume with the shape and atoms relaxed, at 0 K", "program": "dft", "known_error": "In our tests of r²SCAN on three strongly magnetic metals, the net moment's fall with pressure was within 12% of the measured one in two of them, but three times too small in YFe₂, and in 29 crystals whose d ln m/d ln V was 1 or more, another meta-GGA found no magnetic order in half, and typically differed by a factor of two in the rest."}, "notes": ["The remaining notes are on the crystal's structure and ground state.", "r²SCAN puts the magnetic metals Cr, Fe and Co too low in energy beside many of their compounds, so one that has been made can seem unstable, most of all where that element is among its competing phases.", "r²SCAN can give a metal moments that are too large, or that the real one lacks, and can choose the wrong order."], "caution": "The crystal's structure or ground state is in some doubt; see the notes after the results.", "structure": {"cell": {"a": 6.829, "b": 7.786, "c": 8.187}, "sites": [["Mn", "8i", 0, 0, 0.2389], ["Fe", "8g", 0.2897, 0, 0], ["Fe", "8h", 0, 0.2473, 0], ["Ge", "8f", 0.25, 0.25, 0.25], ["C", "4a", 0, 0, 0]], "relaxed_in": "r²SCAN", "starting_structure": "a calculated one from the Alexandria database"}, "values": {"log_moment_slope_with_log_volume": 0.88, "hydrostatic_bulk_modulus_GPa": 138}, "ground_state": {"method": "r²SCAN", "program": "dft", "energy_above_hull_meV_per_atom": 135, "magnetic_order": "antiferromagnetic"}, "notes_on_the_results": {"notes": ["With 2% less and more volume (steps of 0.02 in ln V), and the shape and atoms relaxed, in the same magnetic order, the pressure changes by +2.88 and −2.63 GPa, which is a bulk modulus of 138 GPa. Each 1% of volume changes a by 0.20%, b by 0.38% and c by 0.41%.", "The integral of the spin density's size, which is 2.01 μB per atom, changes by −1.79% when squeezed and by +1.72% when stretched, so d ln m/d ln V is 0.88.", "The remaining notes are on the crystal's structure and ground state.", "The crystal's relaxation began in space group I4/mmm with 9 atoms in the primitive cell, and didn't keep that symmetry.", "Against the structure on which the magnetic orders were first compared, the lowest one's relaxation strains the crystal by up to 7.2% and shifts atoms by up to 0.18 Å."]}, "run_times": {"this_property": ["r²SCAN relaxation in a fixed cell, 6 runs (18 atoms, 392 k-points, spin-polarised): from 39 s (3 steps) to 99 s (4 steps) on 16 vCPUs, summing to 6.8 min."]}}